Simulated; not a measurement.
{"material": "Pd₁₃Pb₉ with Au on 5 of 26 Pd sites and Ga on 5 of 18 Pb sites", "family": "alloyed compounds of solder joints and wire bonds", "design": {"compound": "Pd13Pb9", "pad_additive": "Au", "pad_percent": 20, "solder_additive": "Ga", "solder_percent": 30}, "formula": "Pd21Au5Pb13Ga5", "started_from": "a measured structure of the plain compound (Journal of the Less-Common Metals 71, 29, 1980; Crystallography Open Database 1522494)", "space_group_of_that_start": "C2/c", "method": "r²SCAN, at 0 K, with the cell and atoms relaxed and without spin–orbit coupling. Most runs of bands are", "check_against_measurements": {"summary": "For plain compounds the change of volume passed its check against diffraction, where differences between two missed by 1.6 percentage points (root mean square, 106 crystals), or 2.1 for those of Fe and Co (19). So did an additive's effect on it in alloys without Fe or Co, missing by 0.8 in 10 series. The heat was compared with calorimetry on 52 crystals, and on 11 additions, whose effects it missed by 3.7 kJ for each mole of atoms, against a bar of 2.5, and the energy above rivals is unchecked.", "properties": {"change of volume": {"bar": "missed, with an error in an additive's effect of 1.01 percentage points in alloys with Fe or Co, the only ones that missed, against a bar of 1 and 1.7 for predicting no change", "least_change_taken_as_resolved": "2.2 percentage points"}, "heat of reaction": {"bar": "missed, with an error in a change of 11 kJ for each mole of atoms, against a bar of 8 and 27 for predicting no change", "least_change_taken_as_resolved": "11.1 kJ/mol of atoms"}}}, "warnings": "The compound is in the lowest of the ordered structures that were tried, which isn't always the one that is known, and it may form only when hot or under pressure. Most measured compounds of Cu, Ni, Fe and Co give out more heat than is calculated, so a positive heat needn't mean that one doesn't form. The rivals are the elements and a list of binary compounds, calculated in the same way, with no solid solutions or ternary compounds. Phonons aren't tested.", "volume_change_on_forming_from_the_solid_elements_percent": -8.28, "heat_of_formation_kJ_per_mole_of_atoms": -29.81, "energy_above_its_rivals_kJ_per_mole_of_atoms": 5.49, "rivals_lowest_mixture_by_shares_of_the_atoms": {"Au2Pb": 0.17, "Pd2Ga": 0.341, "Pd5Pb3": 0.299, "PdPb2": 0.19}, "largest_move_of_an_atom_on_relaxing_angstrom": 0.93, "largest_strain_of_the_cells_shape_percent": 2.8, "passes_the_test_of_stability": false, "test_of_stability": "On relaxing, no atom moves by over 0.6 Å and the cell's shape strains by at most 12%. The crystal also lies at most 5 kJ for each mole of atoms above its rivals, or, if the compound without additives already lies above its own rivals, at most 5 kJ more than that.", "volume_cubic_angstrom_per_atom": 18.804, "density_g_per_cm3": 12.568, "structure_before_relaxing": {"cell_angstrom": [[9.0837, 0.0, 0.0], [-4.5028, 7.8891, 0.0], [-2.2918, -3.9438, 11.5958]], "symbols": ["Au", "Pd", "Pd", "Pd", "Pd", "Pd", "Pd", "Pd", "Pd", "Pd", "Pd", "Pd", "Pd", "Pd", "Au", "Au", "Au", "Au", "Pd", "Pd", "Pd", "Pd", "Pd", "Pd", "Pd", "Pd", "Pb", "Pb", "Ga", "Pb", "Pb", "Ga", "Pb", "Ga", "Pb", "Pb", "Pb", "Pb", "Pb", "Pb", "Ga", "Pb", "Pb", "Ga"], "fractional_positions": [[0.1249, 0.8749, 0.25], [0.8751, 0.1251, 0.75], [0.7231, 0.6322, 0.1243], [0.2769, 0.3678, 0.8757], [0.0079, 0.5988, 0.3757], [0.9921, 0.4012, 0.6243], [0.4816, 0.8931, 0.6405], [0.5184, 0.1069, 0.3595], [0.7526, 0.8411, 0.8595], [0.2474, 0.1589, 0.1405], [0.2648, 0.9993, 0.5009], [0.7352, 0.0007, 0.4991], [0.9984, 0.7639, 0.9991], [0.0016, 0.2361, 0.0009], [0.5132, 0.7554, 0.9936], [0.4868, 0.2446, 0.0064], [0.2618, 0.5196, 0.5064], [0.7382, 0.4804, 0.4936], [0.274, 0.8425, 0.8701], [0.726, 0.1575, 0.1299], [0.4724, 0.4039, 0.6299], [0.5276, 0.5961, 0.3701], [0.6254, 0.8751, 0.2483], [0.3746, 0.1249, 0.7517], [0.1268, 0.3771, 0.2517], [0.8732, 0.6229, 0.7483], [0.6265, 0.3765, 0.25], [0.3735, 0.6235, 0.75], [0.8892, 0.9746, 0.1174], [0.1108, 0.0254, 0.8826], [0.3572, 0.7718, 0.3826], [0.6428, 0.2282, 0.6174], [0.1103, 0.7512, 0.6181], [0.8897, 0.2488, 0.3819], [0.6331, 0.4922, 0.8819], [0.3669, 0.5078, 0.1181], [0.8842, 0.8297, 0.3749], [0.1158, 0.1703, 0.6251], [0.9548, 0.5093, 0.1251], [0.0452, 0.4907, 0.8749], [0.6334, 0.0817, 0.8861], [0.3666, 0.9183, 0.1139], [0.6956, 0.7473, 0.6139], [0.3044, 0.2527, 0.3861]]}, "structure_after_relaxing": {"cell_angstrom": [[8.9478, 0.1193, -0.1241], [-4.3299, 7.995, 0.0577], [-2.4673, -4.0719, 11.5179]], "symbols": ["Au", "Pd", "Pd", "Pd", "Pd", "Pd", "Pd", "Pd", "Pd", "Pd", "Pd", "Pd", "Pd", "Pd", "Au", "Au", "Au", "Au", "Pd", "Pd", "Pd", "Pd", "Pd", "Pd", "Pd", "Pd", "Pb", "Pb", "Ga", "Pb", "Pb", "Ga", "Pb", "Ga", "Pb", "Pb", "Pb", "Pb", "Pb", "Pb", "Ga", "Pb", "Pb", "Ga"], "fractional_positions": [[0.0988, 0.86841, 0.2565], [0.86426, 0.14465, 0.75088], [0.72629, 0.64681, 0.12552], [0.27364, 0.36621, 0.87734], [0.00598, 0.59195, 0.37961], [0.98466, 0.39752, 0.634], [0.49108, 0.89856, 0.63441], [0.50142, 0.10939, 0.36747], [0.75546, 0.87409, 0.87202], [0.23038, 0.15323, 0.16477], [0.25949, 0.99772, 0.49572], [0.74421, 0.02861, 0.50009], [0.99277, 0.78014, 1.01289], [0.00404, 0.23995, 0.00416], [0.51205, 0.74048, 0.99936], [0.51943, 0.28014, -0.0124], [0.22759, 0.48185, 0.49461], [0.7503, 0.46709, 0.50775], [0.34796, 0.90394, 0.8711], [0.69493, 0.11727, 0.07101], [0.464, 0.37318, 0.59188], [0.46798, 0.49123, 0.37389], [0.70483, 0.96923, 0.25266], [0.44469, 0.16557, 0.74373], [0.03449, 0.27953, 0.26002], [0.9325, 0.68388, 0.7628], [0.62403, 0.34978, 0.23894], [0.37246, 0.62125, 0.74431], [0.88105, 0.97126, 0.10909], [0.12682, 0.03799, 0.90343], [0.37397, 0.7606, 0.37857], [0.63134, 0.20455, 0.60603], [0.13364, 0.77646, 0.62417], [0.87095, 0.26665, 0.40521], [0.65372, 0.5188, 0.85751], [0.36798, 0.50975, 0.14063], [0.82867, 0.79518, 0.37395], [0.12157, 0.16741, 0.63252], [0.95237, 0.49437, 0.1316], [0.0558, 0.50815, 0.88315], [0.65818, 0.09817, 0.86378], [0.36529, 0.91499, 0.11882], [0.7009, 0.7534, 0.61595], [0.24794, 0.20045, 0.38051]]}, "unchecked_band_gap_on_the_k_mesh_eV_negative_for_an_overlap": {"r²SCAN": -0.26, "HSE06 (r²SCAN's plus their difference on a coarser mesh)": -0.35}, "additives_sites": "One ordered arrangement, the lowest that the learned potential PET-MAD found on relaxing candidates. It also gave the starting volume.", "run_times": ["search of arrangements with the learned potential PET-MAD (44 atoms): 410 s on 16 vCPUs (AMD EPYC).", "r²SCAN relaxation of the cell (44 atoms): 4,929 s on 16 vCPUs (Intel Xeon).", "r²SCAN relaxation of the cell (44 atoms): 4,827 s on 60 vCPUs (AMD EPYC).", "r²SCAN bands in the DFT code (44 atoms): 259 s on 60 vCPUs (AMD EPYC).", "r²SCAN bands in the DFT code (44 atoms): 64 s on 16 vCPUs (AMD EPYC).", "HSE06 bands in the DFT code (44 atoms): 598 s on 60 vCPUs (AMD EPYC)."]}